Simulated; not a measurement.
{"title": "A matched pair for the selective deposition of HfO₂: HfCl₄, with no inhibitor, on Mo(110) and on SiO₂", "precursor": "HfCl₄ [hafnium tetrachloride]", "series": ["Selective deposition: HfCl₄ [hafnium tetrachloride], with no inhibitor, on two surfaces. The first is each member in turn, and the second is amorphous SiO₂ with 4.1 OH per nm²", "Selective deposition: each precursor, with no inhibitor, on two surfaces. The first is bare Mo(110), and the second is amorphous SiO₂ with 4.1 OH per nm²"], "method": "Plane-wave PAW DFT, on periodic slabs. Learned potentials quenched any glass and proposed the poses and paths, and r²SCAN+rVV10 refined the lowest, so it gives the structures, bond lengths and charges. The other functionals' energies are single points on those structures, with hybrids only where the slab has a gap. A lower pose or path may exist, and only a few sorts of first reaction were searched.", "known_errors": "Such calculations failed our test of whether they predict a measured selectivity. A kinetic rule, which we fixed beforehand, turned their energies into a call of growth on one surface, on the other, or with no selectivity. It was right for 22 of 50 published cases (44%), where always saying “no selectivity” is right for 25. Of the 25 selective cases it got 6 and had 3 backwards, and it called 9 of the other 25 selective. Where all the functionals agreed it was right for 19 of 38. On 24 further cases it got 11, as does that same guess. This tests the slabs, the energies and that rule together, and says nothing of any one energy's accuracy. The simpler comparisons of rates that are given here weren't tested themselves, and neither they nor the methods' agreement should be read as a forecast of whether or where a film grows. Each surface is one small, ideal patch, which is taken to stay as it is. A rate is that of the most reactive site that was found, however scarce, so a face with few such sites can seem as reactive as one with many. Steps, grain boundaries, dirt, later reactions, the precursor's decomposition in the gas and the growth of nuclei are left out, so a ratio of first steps' rates isn't a film's selectivity. This method's transition states missed our check against measurements: r²SCAN+rVV10 put 18 of 19, mostly of small molecules on silicon and metals, lower against the gas than experiments do, and was off by 0.38 eV on average (76% of their mean size, or 3.7 decades in a rate at 250 °C), and rev-vdW-DF2 by 0.30 eV (59%). A second check judged r²SCAN+rVV10's mean errors by pass marks that we fixed beforehand. Its measurements are mostly of small molecules, and its desorptions mostly of weakly bound ones, near 200 K. The 55 free-energy barriers to desorption from metals were 22% off, mostly too high, which passes, but is no better than guessing one value for all (rev-vdW-DF2 was 30% off, mostly too low, and misses). Without Au and Ag r²SCAN+rVV10's error is 32%, which would miss. The 31 on bare oxides and graphite were 18% off, which passes (rev-vdW-DF2 was 29% off, and misses). The 20 prefactors of desorption were 1.5 decades off, mostly too high, which only just passes, but is no better than guessing one value for all. The 16 free-energy barriers to a first reaction on metals were 26% off, mostly too low, which misses (rev-vdW-DF2 was 26% off, mostly too low, and misses). The 14 free-energy barriers to a layer's decomposition on metals were 51% off, mostly too high, which misses, and is no better than guessing one value for all (rev-vdW-DF2 was 50% off, and misses). The worst was four times too high, in a perfect layer that left its fragments no free site, and 3 more layers gave no value. The 10 chances that a precursor reacts at a collision were 4.2 decades off, too high in 8, which misses, and is no better than guessing one value for all (rev-vdW-DF2 was 4.0 decades off, too high in 8, and misses). About half of those references are our estimates from the dose that saturates a face, whereas the calculation is for its best site. The 12 chances that H₂ or CH₄ reacts at a collision with a metal were 1.6 decades off, too high in 12, which passes (rev-vdW-DF2 was 1.0 decades off, too high in 10, and passes). The 43 full layers' densities were 27% off, which misses. On metals the outcome was right for 42 of 43 molecules that react on heating, and 18 of 27 that leave whole, which misses. Another 5 of its slowest cases hadn't ended. No rate was checked for a precursor of Mo, Ru or Hf, on a native oxide, or for any precursor on a layer. The SiO₂ slab isn't in its lowest form. The values here count from the slab as it was prepared, unless they say otherwise.", "definitions": "Energies are electronic ones, in eV, with no zero-point term. A binding energy, a top and a reaction energy count from the surface and the molecule apart, and are negative where they lie lower. A reaction's top is its highest saddle, or what stands in for one, and its products may lie higher still. Its barrier is that top above the whole molecule's bound state, as it's given. No barrier was searched between that state and the gas or a path's start, so the desorption barrier is taken as the binding's size. A reaction's values are those of the site where its path was followed, and its product may lie lower at another. A table of the fastest reaction's rates takes each method's own fastest at each temperature. A star marks what is bound to the surface, and ·H a molecule or ligand that has taken up a hydrogen.", "rates": {"about": "Rates are by transition-state theory, from each named method's energies on r²SCAN+rVV10's structures, with a value for each temperature. The spread is the range of the methods' logarithms. rev-vdW-DF2 and optB88-vdW are close kin, so their agreement shows little. Gases are ideal, with their translation, rigid rotation, symmetry number and spin. Calculated vibrations are r²SCAN+rVV10's harmonic ones, of the whole molecule and of the surface's light atoms that it engages. A small imaginary one counts as real, and any under 50 cm⁻¹ is raised to that. Estimated vibrations come from a rule of ours, which turns a gas's rigid motions into soft vibrations and is fitted to calculated ones, so their prefactors are only typical ones. On 919 calculated states, most of them outside that fit, it misses the free energy's thermal part by 12% on average (about 13-fold in a rate at 280 °C), and by far more with bulky ligands, so it's shifted to match a like calculated state where there is one. Every site is taken to cover 0.2 nm², to match the calculated one, to ignore its neighbours and to trap each molecule that strikes it while it's empty. Desorption follows from that by detailed balance. “At once” marks a constant over kT/h, about 10¹³ s⁻¹, where this theory fails and no spread is given. A reaction's rate is how fast an unreacted site is converted for good, if that were its only reaction. A product can fall back until its by-product leaves, or until a further step uses it up, which is assumed to take a second. Only the time that a site spends unreacted is counted, so a rate can exceed that step's. The rate includes the wait for a molecule, so it can't exceed the collisions, and methods that all reach that limit may still differ on the barrier. Tunnelling, other conformers and a weakly bound molecule's free gliding are left out, so the spread isn't the whole error. These are single steps on an ideal face, and not rates of growth.", "celsius": [150, 250, 350], "pressures_Pa": {"precursor": 10}}, "surfaces": {"Mo(110)": {"is": "bare Mo(110)", "work_function_eV": {"r²SCAN+rVV10": 4.74}}, "SiO₂": {"is": "amorphous SiO₂ with 4.1 OH per nm²", "note": "This is one patch of 1.5 nm² of one glass, whose sites differ from each other and from other patches'. It has strained small rings, and hollows about 5 Å deep.", "slab's_band_edges_from_the_vacuum_eV": {"r²SCAN+rVV10": {"highest_filled": -8.15, "lowest_empty": -1.93}, "HSE06-D3(BJ)": {"highest_filled": -9.09, "lowest_empty": -1.75}}}}, "precursor_on_the_clean_surfaces": {"Mo(110)": {"cell": "1.12 nm², 64 atoms before the gas, 3×3 k-points and 510 eV", "whole_molecule": {"held_by": "4 bonds between its Hf and the face's Mo and 6 bonds between its Cl and the face's Mo", "shortest_distances_Å": {"its Hf to the face's Mo": 2.73, "its Cl to the face's Mo": 2.55}, "its_most_stretched_bond": "Hf–Cl, by 17%", "bader_charge_of_the_bound_molecule_e": -1.01, "binding_energy_eV": {"r²SCAN+rVV10": -3.23, "rev-vdW-DF2": -2.88, "optB88-vdW": -2.82, "spread": "0.41 eV (13%)"}, "vibrations": "calculated", "desorption": {"log10_prefactor_per_second_at_250_C": 17.1, "log10_rate_constant_per_second": {"r²SCAN+rVV10": [-20.1, -13.0, -8.2], "rev-vdW-DF2": [-15.9, -9.6, -5.3], "optB88-vdW": [-15.2, -9.0, -4.9], "spread": [4.9, 4.0, 3.3]}}}, "fastest_reaction_by_r²SCAN+rVV10_at_250_C": {"equation": "HfCl₄ → HfCl₃* + Cl*", "doubts": ["Some of these results are doubtful; see the notes after them."], "sort": "scission of its Hf–Cl bond", "lengths_at_its_top_Å": {"Hf–Cl, parting": 3.17}, "bader_charge_of_the_gas's_atoms_at_its_end_e": -1.1, "barrier_eV": {"r²SCAN+rVV10": 0.05, "rev-vdW-DF2": 0.04, "optB88-vdW": 0.06, "spread": "0.02 eV"}, "top_eV": {"r²SCAN+rVV10": -3.18, "rev-vdW-DF2": -2.84, "optB88-vdW": -2.76, "spread": "0.42 eV (13%)"}, "reaction_energy_eV": {"r²SCAN+rVV10": -3.18, "rev-vdW-DF2": -2.85, "optB88-vdW": -2.76, "spread": "0.42 eV (13%)"}, "vibrations": "calculated and estimated", "log10_prefactor_per_second_at_250_C": 13.1, "notes_on_the_results": {"doubts": ["By r²SCAN+rVV10 at 250 °C its product mostly falls back, so its rate rests on the assumed further step, and would be higher if that is quicker, as when its parts move apart on the metal or one of them desorbs.", "Its product is only a shoulder just past the saddle, and no settled form of it was found.", "Its top has no imaginary vibration among the atoms that were moved, so it's very flat, or needs more of the face to move."]}}, "log10_rate_of_the_fastest_reaction_per_site_per_second": {"r²SCAN+rVV10": [-0.6, -0.5, -0.4], "rev-vdW-DF2": [-0.4, -0.3, -0.3], "optB88-vdW": [-0.7, -0.6, -0.5], "spread": [0.3, 0.3, 0.2]}}, "SiO₂": {"cell": "1.45 nm², 101 atoms before the gas, 1×1 k-points and 540 eV", "whole_molecule": {"held_by": "2 bonds between its Hf and the face's O and 2 hydrogen bonds between its Cl and the face's H", "shortest_distances_Å": {"its Hf to the face's O": 2.32, "its Cl to the face's H": 2.36}, "its_most_stretched_bond": "Hf–Cl, by 6%", "bader_charge_of_the_bound_molecule_e": -0.04, "binding_energy_eV": {"r²SCAN+rVV10": -1.32, "rev-vdW-DF2": -1.03, "optB88-vdW": -1.28, "HSE06-D3(BJ)": -1.36, "ωB97M-V": -1.44, "spread": "0.41 eV (31%)"}, "vibrations": "calculated", "desorption": {"log10_prefactor_per_second_at_250_C": 17.4, "log10_rate_constant_per_second": {"r²SCAN+rVV10": [3.0, 5.7, 7.6], "rev-vdW-DF2": [6.4, 8.5, 9.9], "optB88-vdW": [3.5, 6.2, 8.0], "HSE06-D3(BJ)": [2.5, 5.4, 7.3], "ωB97M-V": [1.6, 4.6, 6.7], "spread": [4.8, 3.9, 3.2]}}}, "fastest_reaction_by_r²SCAN+rVV10_at_250_C": {"equation": "O–H* + HfCl₄ → O–HfCl₃* + HCl", "sort": "exchange of its Cl with the face's O–H", "lengths_at_its_top_Å": {"O–H, parting": 1.39, "H–Cl, forming": 1.43, "Hf–O, forming": 2.1}, "barrier_eV": {"r²SCAN+rVV10": 0.59, "rev-vdW-DF2": 0.57, "optB88-vdW": 0.59, "HSE06-D3(BJ)": 0.63, "ωB97M-V": 0.72, "spread": "0.15 eV (25%)"}, "top_eV": {"r²SCAN+rVV10": -0.73, "rev-vdW-DF2": -0.47, "optB88-vdW": -0.69, "HSE06-D3(BJ)": -0.73, "ωB97M-V": -0.72, "spread": "0.26 eV (36%)"}, "reaction_energy_with_the_by_product_in_the_gas_eV": {"r²SCAN+rVV10": -0.56, "rev-vdW-DF2": -0.43, "optB88-vdW": -0.59, "HSE06-D3(BJ)": -0.66, "ωB97M-V": -0.67, "spread": "0.24 eV (43%)"}, "desorption_barrier_of_the_by_product_eV": {"r²SCAN+rVV10": 0.5, "rev-vdW-DF2": 0.4, "optB88-vdW": 0.49, "HSE06-D3(BJ)": 0.43, "ωB97M-V": 0.49, "spread": "0.10 eV (20%)"}, "vibrations": "calculated", "log10_prefactor_per_second_at_250_C": 12.5}, "log10_rate_of_the_fastest_reaction_per_site_per_second": {"r²SCAN+rVV10": [4.2, 4.1, 4.0], "rev-vdW-DF2": [4.1, 3.7, 3.1], "optB88-vdW": [4.2, 4.1, 4.0], "HSE06-D3(BJ)": [4.2, 4.1, 4.0], "ωB97M-V": [4.1, 4.1, 4.0], "spread": [0.1, 0.4, 0.9]}}}, "comparison": {"about": "These are calculated steps on ideal slabs, and no forecast of whether or where a film grows, even where the methods agree. A rule that we built on such steps called 22 of 50 published cases of selective deposition rightly (44%), where always saying “no selectivity” gets 25. What follows comes from the same states as the rates above. The precursor's uptake is how often an empty site gains it for at least a second. Where the bound molecule stays that long, every collision is assumed to count, less any that a calculated saddle before that state turns back. Otherwise it's the collisions times the chance of its likeliest reaction that leaves its central atom there. It has a range where a product can fall back or carry that atom off, or where the whole molecule, if it ignored its neighbours, would fill most sites but leaves within a second, as the further step that uses that state up takes a second or no time. Where r²SCAN+rVV10 has a by-product leave within that second, its calculated exit is the further step, and gives no range.", "log10_of_the_precursor's_uptake_on_Mo(110)_over_that_on_SiO₂": {"r²SCAN+rVV10": [0.0, 0.0, 0.0], "rev-vdW-DF2": [0.1, 0.4, 1.0], "optB88-vdW": [0.0, 0.0, 0.1], "spread": [0.1, 0.4, 1.0]}, "at_250_C": "By r²SCAN+rVV10, on Mo(110) the precursor binds by 3.2 eV and stays, and is assumed to be taken up at every collision, which is an upper limit, as any barrier on its way in is left out. On SiO₂ the precursor is taken up by reacting (O–H* + HfCl₄ → O–HfCl₃* + HCl), at about 10^4 s⁻¹. Its calculated uptake is within tenfold on the two by all 3 methods. It's over 1 s⁻¹ on both by all 3 methods."}, "run_times": {"about": "Measured hours of all the calculations that this pair draws on, most of which other records share. A card is a GPU.", "programs": ["dft", "dft", "PET-MAD-S 1.6.0", "simple-dftd3 1.7"], "r²SCAN+rVV10": {"core_hours": 73.54}, "rev-vdW-DF2": {"core_hours": 7.0}, "optB88-vdW": {"core_hours": 8.66}, "HSE06-D3(BJ)": {"core_hours": 0.09, "card_hours": 0.02}, "ωB97M-V": {"core_hours": 0.2, "card_hours": 0.05}, "searches, and other runs": {"core_hours": 39.8, "card_hours": 0.03}}}